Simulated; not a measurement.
{"formula": "La2CuGaSe5", "space_group": "Cmc2_1", "property": "electric field gradients and quadrupole couplings", "method": {"name": "r²SCAN+rVV10", "program": "dft", "known_error": "In our tests on 74 crystals, 83 quadrupole couplings of various elements lay typically 10% from the measured ones, and within 25% four times in five, though small ones can be far off."}, "notes": ["The gradients are for atoms at rest. Vzz is the tensor's principal value of largest size. A coupling is the size of eQVzz/h, for the isotope's tabulated quadrupole moment Q (Stone, IAEA, INDC(NDS)-0833, 2021). A site's number counts its element's sites in the structure's order.", "The remaining notes are on the crystal's structure and ground state.", "r²SCAN+rVV10 puts Cu's and Ag's filled d levels too high, so such a compound's gap is typically 0.6 to 1.1 eV too narrow, and can close."], "caution": "Some of these results are doubtful; see the notes after them.", "structure": {"cell": {"a": 4.085, "b": 17.989, "c": 11.919}, "sites": [["La", "4a", 0, 0.1174, 0], ["La", "4a", 0, 0.1323, 0.3838], ["Cu", "4a", 0, 0.2457, 0.6018], ["Ga", "4a", 0, 0.4259, 0.2312], ["Se", "4a", 0, 0.0434, 0.6251], ["Se", "4a", 0, 0.2933, 0.0264], ["Se", "4a", 0, 0.3136, 0.3373], ["Se", "4a", 0, 0.3614, 0.6894], ["Se", "4a", 0, 0.4992, 0.903]], "relaxed_in": "r²SCAN+rVV10", "starting_structure": "a calculated one from the Alexandria database"}, "values": {"sites": {"La1": {"Vzz_1e21_V_per_m2": 5.33, "asymmetry": 0.02, "isotope": "139La", "quadrupole_coupling_size_MHz": 26.5, "highest_NQR_line_MHz": 5.69}, "La2": {"Vzz_1e21_V_per_m2": 6.43, "asymmetry": 0.84, "isotope": "139La", "quadrupole_coupling_size_MHz": 32.1, "highest_NQR_line_MHz": 6.34}, "Cu": {"Vzz_1e21_V_per_m2": 6.7, "asymmetry": 0.12, "Vzz_axis": "at 84° to its shortest bond (to Se)", "isotope": "63Cu", "quadrupole_coupling_size_MHz": 35.6, "highest_NQR_line_MHz": 17.9}, "Ga": {"Vzz_1e21_V_per_m2": -2.64, "asymmetry": 0.93, "isotope": "69Ga", "quadrupole_coupling_size_MHz": 10.9, "highest_NQR_line_MHz": 6.19}, "Se1": {"Vzz_1e21_V_per_m2": -24.7, "asymmetry": 0.82}, "Se2": {"Vzz_1e21_V_per_m2": -11.1, "asymmetry": 0.73}, "Se3": {"Vzz_1e21_V_per_m2": 21.7, "asymmetry": 0.12}, "Se4": {"Vzz_1e21_V_per_m2": 5.55, "asymmetry": 0.0}, "Se5": {"Vzz_1e21_V_per_m2": 12.1, "asymmetry": 0.06}}}, "ground_state": {"method": "r²SCAN+rVV10", "program": "dft", "energy_above_hull_meV_per_atom": 43, "magnetic_order": "none"}, "notes_on_the_results": {"notes": ["Among the atoms of Cu, Vzz lies along 2 different directions.", "By Löwdin's projections, Cu's d orbitals hold 9.78 electrons, and dxy + dx²−y² − (dxz + dyz)/2 − dz² is −0.07, with z along the axis of Vzz. These counts move charge from anions to cations, so they compare only between sites with like neighbours, and to about 0.03 electron. A positive imbalance makes Vzz more positive, but uneven p orbitals, which aren't counted, often outweigh it.", "Where the asymmetry is near 1, Vzz's sign and axis say little."]}, "run_times": {"this_property": ["r²SCAN+rVV10 single point with electric field gradients (18 atoms, 120 k-points): 76 s on 16 vCPUs (Intel Xeon).", "r²SCAN+rVV10 single point (18 atoms, 120 k-points): 56 s on 16 vCPUs (Intel Xeon).", "Together these used 35 vCPU-minutes."]}}